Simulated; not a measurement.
{"formula": "Na4OIBr", "space_group": "I4mm", "property": "effective masses", "method": {"name": "r²SCAN without spin–orbit coupling or phonons, as the bare bands' conductivity masses, averaged over each edge's carriers at 300 K", "program": "The DFT code and BoltzTraP2 26.3.1", "known_error": "We have no test on bands as narrow as its holes', whose masses depend strongly on the functional, and whose real carriers often hop as small polarons, while in our tests the electrons' masses of 12 semiconductors were 8% off HSE06's."}, "notes": ["A carrier's mass is the harmonic mean over directions.", "The distance to the next band is the least at one k-point, among the states within 0.1 eV of the edge.", "Spin–orbit coupling on its heavy atoms can change the masses markedly.", "Values are capped at 50 mₑ. A heavier mass is only rough, and the interpolation's noise can make it far too light.", "The remaining notes are on the crystal's structure and ground state.", "The gap in r²SCAN is typically 20 to 30% too narrow, by our tests."], "structure": {"cell": {"a": 4.565, "c": 15.455}, "sites": [["Na", "2a", 0, 0, 0], ["Na", "2a", 0, 0, 0.2927], ["Na", "4b", 0, 0.5, 0.1418], ["O", "2a", 0, 0, 0.1451], ["I", "2a", 0, 0, 0.8001], ["Br", "2a", 0, 0, 0.4992]], "relaxed_in": "r²SCAN", "starting_structure": "a calculated one from the Open Quantum Materials Database"}, "values": {"electron_mass_mₑ": 0.33, "electron_density_of_states_mass_mₑ": 0.32, "effective_density_of_conduction_states_at_300_K_per_cm3": 4.6e+18, "conduction_bottom_at": "Γ", "distance_to_the_next_conduction_band_eV": 1.83, "hole_mass_mₑ": 6.3, "hole_masses_by_direction_mₑ": {"in the ab plane": 4.4, "along c": "over 50"}, "hole_density_of_states_mass_mₑ": 10, "effective_density_of_valence_states_at_300_K_per_cm3": 8.5e+20, "valence_top_at": "Γ", "distance_to_the_next_valence_band_eV": 0.0}, "ground_state": {"method": "r²SCAN", "program": "dft", "energy_above_hull_meV_per_atom": 7, "magnetic_order": "none"}, "notes_on_the_results": {"notes": ["Holes, whose edge lies at Γ: 4.38 mₑ in the ab plane and 63 along c, with a harmonic mean of 6.35. Their density-of-states mass, with all bands and valleys, is 10.4 mₑ. Two bands meet at the edge, to within 5 meV."]}, "run_times": {"this_property": ["r²SCAN single point with band energies, 4 runs (7 atoms, 75 k-points): from 7 s (bands at 48 k-points) to 18 s (bands at 142 k-points) on 4 vCPUs, summing to 52 s.", "r²SCAN single point with band energies, 2 runs (7 atoms, 75 k-points, bands at 320 k-points): 8 to 11 s each on 16 vCPUs.", "BoltzTraP2, band interpolation and Boltzmann transport (7 atoms, 4 bands, 240 irreducible k-points): 16 s on 4 vCPUs (AMD EPYC).", "Together these used 9.6 vCPU-minutes."]}}